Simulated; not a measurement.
{"formula": "Na4NpO5", "space_group": "I4/m", "property": "magnetic ground state among collinear orders", "method": {"name": "r²SCAN+U (U = 1 eV on Np)", "program": "dft", "known_error": "Our tests don't give its error for the magnetic order of a compound of Np or Pu, and it can choose the wrong order, or give one to a crystal that really has none."}, "notes": ["The moments are spins alone, and a site's is that within a sphere whose radius is about 0.4 of its atom's shortest bond.", "A label such as O2 counts that element's sites, in the structure's order.", "The values with spin–orbit coupling rest on a further run, with no atom moved and the spins started along c. All the others leave it out.", "The moments on neptunium are the spins alone, without the orbital moment, which opposes the spin and is usually as large or larger. The real moments on neptunium, and their order, may be quite different, or they may vanish.", "With spin–orbit coupling a gap in r²SCAN+U is usually too narrow, so it needn't be nearer the real one than the gap without."], "caution": "Some of these results are doubtful; see the notes after them.", "values": {"magnetic_order": "antiferromagnetic", "kind_of_order_is_decided_in_this_method": true, "net_moment_μB_per_formula_unit": 0.0, "site_moments_μB": {"Np": [1.02, -1.02], "O2": [0.06, -0.06]}, "with_spin_orbit": {"sizes_of_spin_moments_μB": {"Np": 0.93}}, "without_it_on_the_same_k_points": {"sizes_of_spin_moments_μB": {"Np": 1.02}}, "list_of_orders": [{"order": "the ground state's order (spins opposed in all of the Np–Np pairs at 4.62 Å, half at 5.76 Å and all at 7.47 Å)", "energy_meV_per_magnetic_atom": -3.3}, {"order": "spins opposed in all of the Np–Np pairs at 4.62 Å, half at 5.76 Å and half at 7.47 Å", "energy_meV_per_magnetic_atom": -3.3}, {"order": "spins opposed in all of the Np–Np pairs at 4.62 Å, half at 5.76 Å and none at 7.47 Å", "energy_meV_per_magnetic_atom": -3.3}, {"order": "parallel spins", "energy_meV_per_magnetic_atom": 0}]}, "structure": {"cell": {"a": 7.468, "c": 4.617}, "sites": [["Na", "8h", 0.1973, 0.4025, 0], ["Np", "2a", 0, 0, 0], ["O", "2b", 0, 0, 0.5], ["O", "8h", 0.0784, 0.7435, 0]], "relaxed_in": "r²SCAN+U (U = 1 eV on Np)", "starting_structure": "a measured one from the Crystallography Open Database"}, "ground_state": {"method": "r²SCAN+U", "program": "dft", "energy_above_hull_meV_per_atom": 0}, "notes_on_the_results": {"notes": ["By their coarse meshes of k-points, the list's energies can be several meV off.", "Spins are opposed in all of the Np–Np pairs at 4.62 Å and in half at 5.76 Å. The spins form (111) layers 1.7 Å apart, two up and two down. The pairs that O bridges at over 140° are Np–O–Np at 4.62 Å (180°), all opposed.", "This is the lowest state found from seven collinear starts. The list's distances and energies, per Np, are from rougher runs with fewer k-points, on the structure relaxed from parallel spins. With the full k-points, and relaxed only where that promised a gain, this state lies 3.3 meV per Np below parallel spins. Relaxing this order promised next to no gain, so its structure is the one to which the parallel start relaxed. The list leaves out further states, from +0.1 up.", "The electrons with a U may settle in several states, and this is the lowest that a search found in this cell.", "The ground state's band edges weren't searched for again with spin–orbit coupling, so its gap with that may be too wide."]}}